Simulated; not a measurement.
{"formula": "La8Pd5Au", "space_group": "I-4", "property": "plasma frequency and Fermi velocity", "method": {"name": "r²SCAN", "program": "The DFT code and BoltzTraP2 26.3.1", "known_error": "In our tests on 28 metals, its plasma frequencies missed the measured ones by 13% in the median and were mostly too high, most of all in the magnets Fe and FeSn, at 1.7 and 2.6 times the measured."}, "notes": ["BoltzTraP2 interpolated the bands from 537 irreducible k-points. The sums over the Fermi surface are at 300 K, without spin–orbit coupling. The plasma frequency is Drude's, unscreened. All electrons are taken to have one mean free path λ, which isn't calculated. Correlations that make electrons heavier are left out."], "structure": {"cell": {"a": 9.271, "c": 9.137}, "sites": [["La", "8g", 0.0568, 0.3028, 0.9318], ["La", "8g", 0.0574, 0.1858, 0.3224], ["Pd", "2a", 0, 0, 0], ["Pd", "8g", 0.128, 0.253, 0.6247], ["Au", "2c", 0, 0.5, 0.25]], "relaxed_in": "r²SCAN", "starting_structure": "a calculated one from the Alexandria database"}, "values": {"plasma_frequency_eV": 1.57, "rms_fermi_velocity_1e5_m_per_s": 1.61, "resistivity_times_mean_free_path_1e-16_ohm_m2": 36.2, "lowest_plasma_frequency_eV": 1.56, "highest_plasma_frequency_eV": 1.57, "resistivity_times_mean_free_path_along_best_axis_1e-16_ohm_m2": 35.4, "resistivity_times_mean_free_path_along_worst_axis_1e-16_ohm_m2": 36.7}, "ground_state": {"method": "r²SCAN", "program": "dft", "energy_above_hull_meV_per_atom": 34, "magnetic_order": "none"}, "notes_on_the_results": {"notes": ["The plasma frequency is 1.57 eV in the ab plane and 1.56 along c, with a root mean square of 1.57. On their own k-mesh, these sums have 1.01 states per eV and atom at the Fermi level.", "The resistivity times λ is 36.7 × 10⁻¹⁶ Ω m² in the ab plane and 35.4 along c, with a harmonic mean of 36.2."]}, "run_times": {"this_property": ["r²SCAN single point with band energies, 7 runs (14 atoms, 108 k-points): from 21 s (bands at 32 k-points) to 2.2 min (bands at 320 k-points) on 16 vCPUs, summing to 8.7 min.", "BoltzTraP2, band interpolation and Boltzmann transport, 4 runs (14 atoms, 10 bands): from 3 s (32 irreducible k-points) to 5 s (537 irreducible k-points) on 4 vCPUs (AMD EPYC), summing to 15 s.", "Together these used 2.3 vCPU-hours."]}}